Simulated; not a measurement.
{"formula": "Rb2NaNpCl6", "space_group": "P2_1/c", "property": "Mössbauer parameters", "of": {"nucleus": "237Np"}, "method": {"name": "r²SCAN", "program": "dft", "known_error": "In our tests its isomer shifts missed 6 measured ones by 6 mm/s on average, of a range of 92."}, "notes": ["The parameters are for atoms at rest. They are calculated with harder PAW data than usual. Velocities are for the γ ray of 59.54 keV. They are calculated without the U, on the structure and in the magnetic order that r²SCAN+U gave. The coupling is eQVzz, for the ground level's tabulated quadrupole moment Q of +3886 mb (Stone, IAEA, INDC(NDS)-0833, 2021).", "The isomer shift is against NpAl₂, from the density at the nucleus by a straight line that is fitted to the measured shifts of 6 sites. So few sites, of which only one is in a metal, make the known error itself unsure. The one of Np(VI) was missed by 16 mm/s when it was left out of the fit. We haven't compared this nucleus's calculated couplings with measured ones.", "Spin–orbit coupling is left out, which can move the gradients at and beside Np. In our tests it moved some heavy elements' by next to nothing, and Bi's in Bi₂Se₃ by over half.", "The gradients are those of the magnetic state, whose order, uneven filling of the orbitals or slight distortion can give a site a gradient or an asymmetry that the structure's symmetry forbids.", "The remaining notes are on the crystal's structure and ground state.", "The ground state's moments on neptunium are the spins alone, without the orbital moments that spin–orbit coupling brings. The real moments on neptunium, and their order, may be quite different, or they may vanish.", "With spin–orbit coupling a gap in r²SCAN+U is usually too narrow, so it needn't be nearer the real one than the gap without.", "r²SCAN+U can choose the wrong magnetic order, or give one to a crystal that really has none."], "caution": "The crystal's structure or ground state is in some doubt; see the notes after the results.", "values": {"sites": {"Np": {"isomer_shift_mm_per_s": 29, "quadrupole_coupling_mm_per_s": null}}}, "structure": {"cell": {"a": 7.449, "b": 7.8, "c": 13.014, "beta": 124.53}, "sites": [["Rb", "4e", 0.2324, 0.0614, 0.751], ["Na", "2a", 0, 0, 0], ["Np", "2d", 0.5, 0, 0.5], ["Cl", "4e", 0.1594, 0.2014, 0.4555], ["Cl", "4e", 0.2633, 0.7063, 0.4601], ["Cl", "4e", 0.3329, 0.0232, 0.2508]], "relaxed_in": "r²SCAN+U (U = 1 eV on Np)", "starting_structure": "a calculated one from the Alexandria database"}, "ground_state": {"method": "r²SCAN+U", "program": "dft", "energy_above_hull_meV_per_atom": 22, "magnetic_order": "ferromagnetic", "kind_of_order_is_decided_in_this_method": false}, "notes_on_the_results": {"notes": ["At Np the calculation gives a quadrupole coupling eQVzz of −17.38 mm/s, from Vzz = −8.88 at 49° to its shortest bond (to Cl) and η = 0.19, with Vzz in 10²¹ V/m².", "No quadrupole coupling is given as a value, since the f shell may be partly filled, and this calculation can't be relied on for which of its orbitals are filled.", "No hyperfine field is given, since at Np it usually comes mostly from the 5f electrons' orbital moment, which needs spin–orbit coupling.", "The remaining notes are on the crystal's structure and ground state.", "The magnetic order is undecided, since the lowest states are too close to rank with confidence. The spins lie 7.4 Å or more apart and hardly couple, so they would be paramagnetic at all but the lowest temperatures.", "The electrons with a U may settle in several states, and this is the lowest that a search found in this cell."]}, "run_times": {"this_property": ["r²SCAN single point (20 atoms, 18 k-points, spin-polarised): 80 s on 4 vCPUs (Intel Xeon).", "r²SCAN single point (20 atoms, 72 k-points, spin-polarised): 70 s on 16 vCPUs (Intel Xeon).", "r²SCAN single point with electric field gradients (20 atoms, 72 k-points, spin-polarised, 800 eV cutoff): 3.0 min on 16 vCPUs (Intel Xeon).", "Together these used 72 vCPU-minutes."]}}